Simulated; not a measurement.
{"formula": "V4O7", "space_group": "P-1", "property": "lattice thermal conductivity", "of": {"temperature_K": 300}, "method": {"name": "the phonons' Boltzmann equation with three-phonon, four-phonon and isotope scattering but none by spins, and wave-like tunnelling between branches, on forces from r²SCAN+U", "program": "The DFT code, phono3py 4.13 and FourPhonon 1.3, with our own scripts for the force constants", "known_error": "Our test against measurement left out runs that failed such a check."}, "notes": ["The forces are those of the ferromagnetic state that was calculated, at 0 K. Heat that the spins carry is left out, and so is their scattering of phonons. That scattering would lower the lattice's part, above all where the spins are disordered. In our test at 300 K, MnF₂, MnO and MnTe, and NiO and Fe₂O₃ with a U, came out at 0.7 to 1.4 times their measured conductivities, but Cr₂O₃ at 3.4 times.", "An element's sites are numbered in the order in which the structure lists them.", "Wavevectors q are in the reciprocal axes of the conventional cell.", "The remaining notes are on the crystal's structure and ground state.", "In our tests on oxides, the gap in r²SCAN with a U missed measured ones by 0.5 eV on average, and was about as often too wide as too narrow.", "r²SCAN+U can choose the wrong magnetic order, or give one to a crystal that really has none."], "caution": "Some of these results are doubtful; see the notes after them.", "structure": {"cell": {"a": 5.553, "b": 6.854, "c": 6.966, "alpha": 63.31, "beta": 71.54, "gamma": 76.48}, "sites": [["V", "2i", 0.193, 0.0972, 0.2565], ["V", "2i", 0.1868, 0.102, 0.7542], ["V", "2i", 0.2754, 0.632, 0.5925], ["V", "2i", 0.2776, 0.6259, 0.0894], ["O", "2i", 0.03, 0.1689, 0.0155], ["O", "2i", 0.0851, 0.4001, 0.2513], ["O", "2i", 0.1655, 0.7725, 0.3021], ["O", "2i", 0.201, 0.944, 0.5726], ["O", "2i", 0.3576, 0.3294, 0.593], ["O", "2i", 0.4041, 0.525, 0.8496], ["O", "2i", 0.4528, 0.8902, 0.8709]], "relaxed_in": "r²SCAN+U (U = 1 eV on V)", "starting_structure": "a measured one from the Crystallography Open Database"}, "values": {"conductivity_W_per_m_K": null}, "ground_state": {"method": "r²SCAN+U", "program": "dft", "energy_above_hull_meV_per_atom": 0, "magnetic_order": "ferromagnetic"}, "notes_on_the_results": {"notes": ["The conductivity isn't settled, since the fitted force constants miss the harmonic forces by 6.0%, where the limit is 5%. That is a failure of the fit, which in a magnet or a metal can come of the electrons changing their state as the atoms move.", "The fitted force constants miss the cubic forces by 35.6%, where the limit is 25%. That is a failure of the fit, which in a magnet or a metal can come of the electrons changing their state as the atoms move. The solution itself came to 10.5 W/(m K), as a mean over directions. That and the figures below may be far off, and count as no values. The force constants were fitted to the forces in 140 randomly displaced supercells, without the long-range forces of Born charges, for which the crystal's gap in r²SCAN+U is too narrow.", "By direction, the solution came to 9.66 W/(m K) along a, 10.4 along b and 10.9 along c, and its principal values are 8.79, 10.6 and 12.1. The lowest lies 37° from a.", "The heat capacity is 3.06 MJ/(m³ K). In displacements as large as classical thermal motion's, the cubic forces are 17% of the harmonic ones. The strongest bonds set that figure, which says little of a loosely held atom. Over all the modes, most of which carry little heat, the phonons' widths are on average 1.3% of their frequencies. Four-phonon collisions make 3% of the scattering of those that carry the heat.", "Half of the heat is carried by phonons below 87 cm⁻¹, and nine tenths below 219, in a spectrum that reaches 720 and whose widest gap runs from 659 to 711. Half is carried by free paths of over 56 nm, in modes that hold 0.63% of the heat capacity. Half is carried by phonons that are faster than 4.3 km/s, and half by those that live longer than 9.3 ps. These medians follow whichever modes still carry the heat, so more scattering can raise them.", "By frequency, in steps of 50 cm⁻¹ from zero, the shares of the heat are 18, 40, 23, 7, 4 and 3%, with 4% above 300. By branch, counted from the lowest at each wavevector, the first 6 carry 27, 25, 28, 3, 2 and 2%, and the other 60 together 14%.", "These are the 8 modes with the largest shares of the heat on this mesh of 343 wavevectors, each with its number of equivalent wavevectors, its frequency, speed and lifetime, and their joint share: branch 3 at q = (0, 0, 1/7), ×2, 67 cm⁻¹, 8.4 km/s, 27 ps, 3.4%; branch 3 at q = (0, 1/7, 0), ×2, 67 cm⁻¹, 8.4 km/s, 23 ps, 2.9%; branch 3 at q = (1/7, 0, 0), ×2, 80 cm⁻¹, 8.6 km/s, 15 ps, 2.4%; branch 3 at q = (0, 1/7, 1/7), ×2, 72 cm⁻¹, 8.2 km/s, 20 ps, 2.4%; branch 3 at q = (1/7, 1/7, 1/7), ×2, 78 cm⁻¹, 7.4 km/s, 20 ps, 2.2%; branch 2 at q = (0, 1/7, 1/7), ×2, 42 cm⁻¹, 4.9 km/s, 44 ps, 1.9%; branch 2 at q = (0, 1/7, 0), ×2, 36 cm⁻¹, 4.6 km/s, 44 ps, 1.7%; branch 1 at q = (1/7, 0, 0), ×2, 33 cm⁻¹, 3.9 km/s, 50 ps, 1.6%. The modes nearest Γ also stand for the longer waves that the mesh misses, so their shares, and those of the lowest frequencies, depend on the mesh.", "It would be 3% higher without four-phonon scattering, the same with one isotope of each element, and the same by relaxation times. Tunnelling between modes gives 6% of it, or 0.63 W/(m K), which is left out of the shares of the heat above. Our own correction for the longest sound waves, which phono3py's mesh samples poorly, gives 16% of the conductivity. In grains of 100 nm, whose walls scatter every phonon, it is 6.71 W/(m K), or 64% as much. Of the heat in those grains, tunnelling aside, half is carried below 111 cm⁻¹ and nine tenths below 267, and the lowest three branches carry 69%. With the bulk crystal's tunnelling, the conductivity within such a grain is 6.25 W/(m K) along a, 6.61 along b and 7.04 along c. Tunnelling isn't calculated again for the mean values without four-phonon scattering, with one isotope of each element and in grains, but is held at 0.63 W/(m K).", "By the fitted force constants, the lowest optical mode at Γ is 158 cm⁻¹, with 77% of its kinetic energy on V (38% on V4 and 24% on V3) and 23% on O; and the lowest mode of the waves that double the cell, at q = (1/2, 1/2, 0), is 101 cm⁻¹, moving the atoms mostly along c, with 77% of its kinetic energy on V (24% on V4 and 22% on V3) and 23% on O.", "A separate calculation of its harmonic spectrum, by frozen waves, found no imaginary mode at its own wavevectors.", "The remaining notes are on the crystal's structure and ground state.", "Learned potentials relaxed some other structures of this formula and put them higher, and DFT didn't calculate them, so one may still be lower."]}, "run_times": {"this_property": ["Drawing of randomly displaced supercells: 3 s on 4 vCPUs (AMD EPYC).", "r²SCAN+U single point, 83 runs (spin-polarised): from 2.1 min (66 atoms, 36 k-points) to 26 min (110 atoms, 20 k-points) on 16 vCPUs, summing to 8.4 h.", "r²SCAN+U single point, 63 runs (spin-polarised): from 7 s (66 atoms, 30 k-points) to 22 s (110 atoms, 20 k-points) on one H100 GPU, summing to 11 min.", "phono3py and FourPhonon, phonon Boltzmann transport with three-phonon scattering and randomly sampled four-phonon processes, after a fit of force constants to given forces (22 atoms, 343 three-phonon q-points): 19 min on 16 vCPUs (Intel Xeon).", "Together these used 140 vCPU-hours and 11 min of an H100."]}}